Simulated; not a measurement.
{"material": "amorphous Si₀.₉Ca₀.₁O₁.₉ on 4H-SiC", "family": "amorphous insulators on GaN and silicon carbide", "design": {"channel": "4H-SiC", "host": "Si", "guest": "Ca", "share": 0.1, "nitrogen": 0}, "what": "one periodic stack of amorphous Si₀.₉Ca₀.₁O₁.₉ and 4H-SiC(0001), with two interfaces", "formula": "Ca4C120H24O84Si154", "method": "Quenched from the melt with the learned potential PET-MAD, and partly relaxed in r²SCAN with the channel's inner planes held. The barriers use this stack's line-up, HSE06 edges for the channel, and dielectric-dependent PBE0 edges for the vibrating glass. The channel is two mirrored halves, whose backs are capped with hydrogen and face each other across a gap.", "check_against_measurements": {"summary": "Barriers for holes were compared with 18 photoemission values from three groups, mostly of simple oxides on GaN. A change of insulator within one group's values was 0.63 eV off, against 1.03 eV for predicting no change, but among the metal oxides alone it was hardly better than predicting no change. Barriers for electrons failed the same check (1.6 eV off, no better than no change), and oxynitrides, the interface's own dipole and the other properties are unchecked.", "properties": {"barrier for holes": {"bar": "missed, with an error in a change of 0.63 eV, where 0.5 was allowed and predicting no change gives 1.03", "least_change_taken_as_resolved": "0.65 eV"}}, "failed": {"barrier for electrons": "an error in a change of 1.63 eV, against a bar of 0.50 and 1.60 for predicting no change"}}, "known_limit": "Against 12 measured cases on GaN and SiC, ten of this method's conduction edges were within about 0.8 eV, as often high as low. MgO's was about 3 eV too low, and that of an oxide of Al and Ti 1.5 eV too high. So a change in the barrier for electrons between insulators was no better than predicting none.", "caveats": ["By our own rule, a cell is partly crystallised if its cations' strongest Bragg peak is over half a perfect crystal's. Glassy ones have 0.15 to 0.4 of it, and some lie between.", "The hybrid's gaps of these glasses can miss those of real films by about 2 eV either way. Silica's is 9.9 eV against a measured 8.9 (Afanas'ev and Stesmans, 2000), and MgO's barriers on GaN are 2.3 eV for holes and 0.1 for electrons, against a measured 1.2 and 2.8 (Supardan and colleagues, 2019)."], "against_photoemission": "This very pair wasn't compared. In the check's SiO₂ on 4H-SiC, the insulator's conduction edge over the channel's valence edge is 0.13 eV above one group's measured value, and the barrier for holes is 0.88 eV above one group's measured value. This design may miss by another amount.", "quench_ps": 13.8, "partly_crystallised": false, "strongest_bragg_peak_of_the_cations": 0.278, "barriers_ev": {"electrons": 2.555, "holes": 2.972}, "r2scan_gap_at_one_k_point_ev": 2.544, "largest_force_left_ev_angstrom": 0.026, "structure_from_learned_potential": {"lattice_angstrom": [[9.228, 5.328, 0.0], [-9.228, 5.328, 0.0], [0.0, 0.0, 46.773]], "sites_fractional": [["Si", 0.9886, 0.4904, 0.5877], ["Si", 0.1582, 0.8383, 0.5884], ["Si", 0.9986, 0.0041, 0.5846], ["Si", 0.1689, 0.3403, 0.5871], ["Si", 0.3303, 0.6661, 0.5861], ["Si", 0.3366, 0.1678, 0.5863], ["Si", 0.5011, 0.4999, 0.5858], ["Si", 0.6632, 0.8402, 0.5873], ["Si", 0.4964, 0.9982, 0.5842], ["Si", 0.667, 0.3286, 0.5869], ["Si", 0.8283, 0.6661, 0.5849], ["Si", 0.8367, 0.1688, 0.5832], ["C", 0.1594, 0.6667, 0.5758], ["C", 0.3284, 0.9982, 0.5728], ["C", 0.1697, 0.172, 0.5735], ["C", 0.3345, 0.5016, 0.5725], ["C", 0.496, 0.8315, 0.5721], ["C", 0.5024, 0.3332, 0.573], ["C", 0.6635, 0.6712, 0.5732], ["C", 0.831, 0.9995, 0.5719], ["C", 0.6656, 0.165, 0.5715], ["C", 0.8289, 0.4983, 0.5726], ["C", 0.9959, 0.8344, 0.5722], ["C", 0.0033, 0.336, 0.5715], ["Si", 0.1648, 0.6668, 0.5334], ["Si", 0.3318, 0.9992, 0.5323], ["Si", 0.1676, 0.1684, 0.5325], ["Si", 0.3334, 0.5001, 0.5322], ["Si", 0.4994, 0.8325, 0.5319], ["Si", 0.5007, 0.3332, 0.5323], ["Si", 0.6658, 0.6679, 0.5324], ["Si", 0.8325, 0.9992, 0.5317], ["Si", 0.6663, 0.1667, 0.5316], ["Si", 0.8325, 0.4992, 0.5323], ["Si", 0.9996, 0.8333, 0.532], ["Si", 0.0013, 0.3344, 0.5318], ["C", 0.1667, 0.5, 0.5187], ["C", 0.3333, 0.8333, 0.5187], ["C", 0.1667, 1.0, 0.5187], ["C", 0.3333, 0.3333, 0.5187], ["C", 0.5, 0.6667, 0.5187], ["C", 0.5, 0.1667, 0.5187], ["C", 0.6667, 0.5, 0.5187], ["C", 0.8333, 0.8333, 0.5187], ["C", 0.6667, 1.0, 0.5187], ["C", 0.8333, 0.3333, 0.5187], ["C", 0.0, 0.6667, 0.5187], ["C", 0.0, 0.1667, 0.5187], ["Si", 0.1667, 0.5, 0.4782], ["Si", 0.3333, 0.8333, 0.4782], ["Si", 0.1667, 1.0, 0.4782], ["Si", 0.3333, 0.3333, 0.4782], ["Si", 0.5, 0.6667, 0.4782], ["Si", 0.5, 0.1667, 0.4782], ["Si", 0.6667, 0.5, 0.4782], ["Si", 0.8333, 0.8333, 0.4782], ["Si", 0.6667, 1.0, 0.4782], ["Si", 0.8333, 0.3333, 0.4782], ["Si", 0.0, 0.6667, 0.4782], ["Si", 0.0, 0.1667, 0.4782], ["C", 0.1667, 0.6667, 0.4647], ["C", 0.3333, 0.0, 0.4647], ["C", 0.1667, 0.1667, 0.4647], ["C", 0.3333, 0.5, 0.4647], ["C", 0.5, 0.8333, 0.4647], ["C", 0.5, 0.3333, 0.4647], ["C", 0.6667, 0.6667, 0.4647], ["C", 0.8333, 0.0, 0.4647], ["C", 0.6667, 0.1667, 0.4647], ["C", 0.8333, 0.5, 0.4647], ["C", 0.0, 0.8333, 0.4647], ["C", 0.0, 0.3333, 0.4647], ["Si", 0.1667, 0.6667, 0.4244], ["Si", 0.3333, 0.0, 0.4244], ["Si", 0.1667, 0.1667, 0.4244], ["Si", 0.3333, 0.5, 0.4244], ["Si", 0.5, 0.8333, 0.4244], ["Si", 0.5, 0.3333, 0.4244], ["Si", 0.6667, 0.6667, 0.4244], ["Si", 0.8333, 0.0, 0.4244], ["Si", 0.6667, 0.1667, 0.4244], ["Si", 0.8333, 0.5, 0.4244], ["Si", 0.0, 0.8333, 0.4244], ["Si", 0.0, 0.3333, 0.4244], ["C", 1.0, 0.5, 0.4111], ["C", 0.1667, 0.8333, 0.4111], ["C", 0.0, 0.0, 0.4111], ["C", 0.1667, 0.3333, 0.4111], ["C", 0.3333, 0.6667, 0.4111], ["C", 0.3333, 0.1667, 0.4111], ["C", 0.5, 0.5, 0.4111], ["C", 0.6667, 0.8333, 0.4111], ["C", 0.5, 1.0, 0.4111], ["C", 0.6667, 0.3333, 0.4111], ["C", 0.8333, 0.6667, 0.4111], ["C", 0.8333, 0.1667, 0.4111], ["Si", 1.0, 0.5, 0.3706], ["Si", 0.1667, 0.8333, 0.3706], ["Si", 0.0, 0.0, 0.3706], ["Si", 0.1667, 0.3333, 0.3706], ["Si", 0.3333, 0.6667, 0.3706], ["Si", 0.3333, 0.1667, 0.3706], ["Si", 0.5, 0.5, 0.3706], ["Si", 0.6667, 0.8333, 0.3706], ["Si", 0.5, 1.0, 0.3706], ["Si", 0.6667, 0.3333, 0.3706], ["Si", 0.8333, 0.6667, 0.3706], ["Si", 0.8333, 0.1667, 0.3706], ["C", 0.1667, 0.6667, 0.3571], ["C", 0.3333, 0.0, 0.3571], ["C", 0.1667, 0.1667, 0.3571], ["C", 0.3333, 0.5, 0.3571], ["C", 0.5, 0.8333, 0.3571], ["C", 0.5, 0.3333, 0.3571], ["C", 0.6667, 0.6667, 0.3571], ["C", 0.8333, 0.0, 0.3571], ["C", 0.6667, 0.1667, 0.3571], ["C", 0.8333, 0.5, 0.3571], ["C", 0.0, 0.8333, 0.3571], ["C", 0.0, 0.3333, 0.3571], ["H", 0.1667, 0.6667, 0.3342], ["H", 0.3333, 0.0, 0.3342], ["H", 0.1667, 0.1667, 0.3342], ["H", 0.3333, 0.5, 0.3342], ["H", 0.5, 0.8333, 0.3342], ["H", 0.5, 0.3333, 0.3342], ["H", 0.6667, 0.6667, 0.3342], ["H", 0.8333, 0.0, 0.3342], ["H", 0.6667, 0.1667, 0.3342], ["H", 0.8333, 0.5, 0.3342], ["H", 0.0, 0.8333, 0.3342], ["H", 0.0, 0.3333, 0.3342], ["Si", 0.9973, 0.5083, 0.9991], ["Si", 0.1699, 0.8317, 0.9982], ["Si", 0.0053, 0.0059, 0.0016], ["Si", 0.1649, 0.3438, 0.0014], ["Si", 0.3385, 0.6678, 0.0008], ["Si", 0.3284, 0.1787, 0.0012], ["Si", 0.5049, 0.5012, 0.0028], ["Si", 0.663, 0.8318, 0.0008], ["Si", 0.5005, 0.0153, 0.9974], ["Si", 0.6715, 0.3374, 0.0009], ["Si", 0.8336, 0.6769, 0.0001], ["Si", 0.839, 0.164, 0.9978], ["C", 0.1692, 0.6674, 0.0131], ["C", 0.3305, 0.0059, 0.0113], ["C", 0.1638, 0.1751, 0.0151], ["C", 0.3368, 0.5022, 0.0148], ["C", 0.4997, 0.8427, 0.0117], ["C", 0.5027, 0.3332, 0.0148], ["C", 0.667, 0.6699, 0.015], ["C", 0.8332, 0.9986, 0.0133], ["C", 0.6723, 0.1689, 0.0121], ["C", 0.8331, 0.5079, 0.0131], ["C", 0.0058, 0.8371, 0.0128], ["C", 0.9948, 0.3375, 0.0127], ["Si", 0.1669, 0.6665, 0.0536], ["Si", 0.3327, 0.0006, 0.053], ["Si", 0.1662, 0.1683, 0.0547], ["Si", 0.3336, 0.5001, 0.0546], ["Si", 0.4999, 0.8358, 0.0532], ["Si", 0.5005, 0.3329, 0.0545], ["Si", 0.6671, 0.6673, 0.0546], ["Si", 0.8331, 1.0, 0.0538], ["Si", 0.6679, 0.1664, 0.0532], ["Si", 0.8333, 0.5015, 0.0538], ["Si", 0.0014, 0.8337, 0.0536], ["Si", 0.9982, 0.3338, 0.0535], ["C", 0.1667, 0.5, 0.0672], ["C", 0.3333, 0.8333, 0.0672], ["C", 0.1667, 1.0, 0.0672], ["C", 0.3333, 0.3333, 0.0672], ["C", 0.5, 0.6667, 0.0672], ["C", 0.5, 0.1667, 0.0672], ["C", 0.6667, 0.5, 0.0672], ["C", 0.8333, 0.8333, 0.0672], ["C", 0.6667, 1.0, 0.0672], ["C", 0.8333, 0.3333, 0.0672], ["C", 0.0, 0.6667, 0.0672], ["C", 0.0, 0.1667, 0.0672], ["Si", 0.1667, 0.5, 0.1077], ["Si", 0.3333, 0.8333, 0.1077], ["Si", 0.1667, 1.0, 0.1077], ["Si", 0.3333, 0.3333, 0.1077], ["Si", 0.5, 0.6667, 0.1077], ["Si", 0.5, 0.1667, 0.1077], ["Si", 0.6667, 0.5, 0.1077], ["Si", 0.8333, 0.8333, 0.1077], ["Si", 0.6667, 1.0, 0.1077], ["Si", 0.8333, 0.3333, 0.1077], ["Si", 0.0, 0.6667, 0.1077], ["Si", 0.0, 0.1667, 0.1077], ["C", 0.1667, 0.6667, 0.1211], ["C", 0.3333, 0.0, 0.1211], ["C", 0.1667, 0.1667, 0.1211], ["C", 0.3333, 0.5, 0.1211], ["C", 0.5, 0.8333, 0.1211], ["C", 0.5, 0.3333, 0.1211], ["C", 0.6667, 0.6667, 0.1211], ["C", 0.8333, 0.0, 0.1211], ["C", 0.6667, 0.1667, 0.1211], ["C", 0.8333, 0.5, 0.1211], ["C", 0.0, 0.8333, 0.1211], ["C", 0.0, 0.3333, 0.1211], ["Si", 0.1667, 0.6667, 0.1615], ["Si", 0.3333, 0.0, 0.1615], ["Si", 0.1667, 0.1667, 0.1615], ["Si", 0.3333, 0.5, 0.1615], ["Si", 0.5, 0.8333, 0.1615], ["Si", 0.5, 0.3333, 0.1615], ["Si", 0.6667, 0.6667, 0.1615], ["Si", 0.8333, 0.0, 0.1615], ["Si", 0.6667, 0.1667, 0.1615], ["Si", 0.8333, 0.5, 0.1615], ["Si", 0.0, 0.8333, 0.1615], ["Si", 0.0, 0.3333, 0.1615], ["C", 1.0, 0.5, 0.1748], ["C", 0.1667, 0.8333, 0.1748], ["C", 0.0, 0.0, 0.1748], ["C", 0.1667, 0.3333, 0.1748], ["C", 0.3333, 0.6667, 0.1748], ["C", 0.3333, 0.1667, 0.1748], ["C", 0.5, 0.5, 0.1748], ["C", 0.6667, 0.8333, 0.1748], ["C", 0.5, 1.0, 0.1748], ["C", 0.6667, 0.3333, 0.1748], ["C", 0.8333, 0.6667, 0.1748], ["C", 0.8333, 0.1667, 0.1748], ["Si", 1.0, 0.5, 0.2153], ["Si", 0.1667, 0.8333, 0.2153], ["Si", 0.0, 0.0, 0.2153], ["Si", 0.1667, 0.3333, 0.2153], ["Si", 0.3333, 0.6667, 0.2153], ["Si", 0.3333, 0.1667, 0.2153], ["Si", 0.5, 0.5, 0.2153], ["Si", 0.6667, 0.8333, 0.2153], ["Si", 0.5, 1.0, 0.2153], ["Si", 0.6667, 0.3333, 0.2153], ["Si", 0.8333, 0.6667, 0.2153], ["Si", 0.8333, 0.1667, 0.2153], ["C", 0.1667, 0.6667, 0.2288], ["C", 0.3333, 0.0, 0.2288], ["C", 0.1667, 0.1667, 0.2288], ["C", 0.3333, 0.5, 0.2288], ["C", 0.5, 0.8333, 0.2288], ["C", 0.5, 0.3333, 0.2288], ["C", 0.6667, 0.6667, 0.2288], ["C", 0.8333, 0.0, 0.2288], ["C", 0.6667, 0.1667, 0.2288], ["C", 0.8333, 0.5, 0.2288], ["C", 0.0, 0.8333, 0.2288], ["C", 0.0, 0.3333, 0.2288], ["H", 0.1667, 0.6667, 0.2517], ["H", 0.3333, 0.0, 0.2517], ["H", 0.1667, 0.1667, 0.2517], ["H", 0.3333, 0.5, 0.2517], ["H", 0.5, 0.8333, 0.2517], ["H", 0.5, 0.3333, 0.2517], ["H", 0.6667, 0.6667, 0.2517], ["H", 0.8333, 0.0, 0.2517], ["H", 0.6667, 0.1667, 0.2517], ["H", 0.8333, 0.5, 0.2517], ["H", 0.0, 0.8333, 0.2517], ["H", 0.0, 0.3333, 0.2517], ["O", 0.0402, 0.103, 0.811], ["O", 0.9728, 0.2962, 0.7193], ["Si", 0.1052, 0.1372, 0.8873], ["Si", 0.3912, 0.5441, 0.7554], ["O", 0.3388, 0.4404, 0.9287], ["O", 0.9385, 0.6189, 0.6625], ["O", 0.5149, 0.2435, 0.8711], ["O", 0.7443, 0.4507, 0.8985], ["O", 0.8156, 0.6613, 0.6192], ["Si", 0.1776, 0.8165, 0.828], ["O", 0.037, 0.9582, 0.7649], ["O", 0.041, 0.2295, 0.7616], ["O", 0.0944, 0.9005, 0.8163], ["O", 0.5392, 0.2635, 0.7533], ["O", 0.1137, 0.6735, 0.8078], ["Si", 0.4328, 0.3345, 0.8661], ["O", 0.9903, 0.5358, 0.9645], ["O", 0.3824, 0.5231, 0.6636], ["Si", 0.765, 0.2797, 0.8307], ["O", 0.4187, 0.6158, 0.824], ["Si", 0.0936, 0.6646, 0.9416], ["O", 0.5086, 0.491, 0.6203], ["Si", 0.4943, 0.9917, 0.8078], ["O", 0.8332, 0.7066, 0.9655], ["O", 0.6442, 0.1836, 0.9154], ["O", 0.1832, 0.066, 0.6631], ["Si", 0.2566, 0.5165, 0.6428], ["O", 0.1749, 0.5818, 0.9267], ["O", 0.7828, 0.4339, 0.8242], ["O", 0.9516, 0.4449, 0.6212], ["O", 0.667, 0.6976, 0.7982], ["O", 0.6096, 0.1511, 0.8184], ["O", 0.0364, 0.825, 0.7169], ["Si", 0.5041, 0.4809, 0.6548], ["O", 0.5209, 0.5727, 0.7348], ["Si", 0.9566, 0.1391, 0.7322], ["O", 0.2523, 0.7999, 0.6968], ["Si", 0.1209, 0.0325, 0.7944], ["Si", 0.0212, 0.7971, 0.8855], ["O", 0.4494, 0.7056, 0.7703], ["Si", 0.4101, 0.3597, 0.947], ["O", 0.4943, 0.9885, 0.6188], ["Si", 0.8045, 0.2789, 0.6373], ["O", 0.1844, 0.3697, 0.6224], ["O", 0.8869, 0.6236, 0.7752], ["O", 0.6723, 0.6436, 0.9208], ["Ca", 0.7153, 0.1875, 0.7071], ["O", 0.004, 0.0156, 0.6191], ["Ca", 0.5888, 0.8228, 0.7274], ["O", 0.8371, 0.9179, 0.928], ["O", 0.8605, 0.1452, 0.9625], ["O", 0.3495, 0.6495, 0.9664], ["Ca", 0.6473, 0.4967, 0.7639], ["O", 0.2796, 0.0479, 0.7354], ["O", 0.6518, 0.8052, 0.9663], ["Si", 0.3381, 0.4445, 0.8163], ["Ca", 0.8354, 0.6617, 0.8206], ["Si", 0.0639, 0.945, 0.6421], ["O", 0.0349, 0.7227, 0.9153], ["Si", 0.0251, 0.2224, 0.8295], ["O", 0.1447, 0.5288, 0.664], ["Si", 0.9951, 0.5157, 0.6744], ["O", 0.7653, 0.2546, 0.8655], ["O", 0.3286, 0.6549, 0.6211], ["O", 0.695, 0.1113, 0.6573], ["O", 0.3707, 0.4349, 0.7822], ["O", 0.5163, 0.4924, 0.9682], ["Si", 0.5731, 0.2079, 0.9436], ["Si", 0.2533, 0.5107, 0.9455], ["Si", 0.3968, 0.1193, 0.7622], ["O", 0.6779, 0.307, 0.6219], ["O", 0.2918, 0.1327, 0.7875], ["Si", 0.5385, 0.7329, 0.8014], ["O", 0.5501, 0.5021, 0.8757], ["O", 0.678, 0.3338, 0.966], ["O", 0.1536, 0.725, 0.7521], ["O", 0.4997, 0.0579, 0.9628], ["O", 0.6673, 0.5895, 0.6672], ["Si", 0.7029, 0.5751, 0.8927], ["O", 0.4351, 0.0003, 0.7763], ["O", 0.449, 0.3191, 0.667], ["O", 0.484, 0.854, 0.6666], ["O", 0.8899, 0.2408, 0.8208], ["O", 0.0737, 0.9688, 0.8879], ["O", 0.5153, 0.9796, 0.7152], ["O", 0.8464, 0.7062, 0.8759], ["O", 0.7885, 0.0291, 0.7308], ["Si", 0.4126, 0.9264, 0.6879], ["O", 0.0161, 0.5618, 0.7085], ["Si", 0.0345, 0.6207, 0.7762], ["O", 0.0045, 0.4575, 0.769], ["Si", 0.8293, 0.6731, 0.6533], ["O", 0.0519, 0.1703, 0.9181], ["O", 0.0221, 0.0263, 0.9672], ["Si", 0.592, 0.9563, 0.641], ["O", 0.2364, 0.4932, 0.7404], ["O", 0.9218, 0.8433, 0.6613], ["O", 0.8586, 0.3519, 0.6701], ["O", 0.1567, 0.3736, 0.967], ["O", 0.4846, 0.2844, 0.929], ["Si", 0.3552, 0.1545, 0.6553], ["Si", 0.7479, 0.7652, 0.9451], ["O", 0.0552, 0.083, 0.7167], ["Si", 0.1055, 0.9804, 0.7328], ["O", 0.2782, 0.2491, 0.883], ["Si", 0.0687, 0.3844, 0.7482], ["O", 0.3505, 0.9136, 0.8288], ["O", 0.0185, 0.1687, 0.8626], ["O", 0.4184, 0.0633, 0.6712], ["O", 0.6565, 0.8676, 0.6225], ["O", 0.8467, 0.1767, 0.6176], ["O", 0.1368, 0.8631, 0.6232], ["O", 0.1099, 0.7697, 0.8603], ["O", 0.5741, 0.8952, 0.8093], ["O", 0.1754, 0.8075, 0.9631], ["Si", 0.942, 0.0736, 0.9434], ["O", 0.3147, 0.2207, 0.968], ["Si", 0.6668, 0.2828, 0.887], ["Si", 0.117, 0.7299, 0.7186], ["O", 0.1702, 0.3781, 0.8243], ["O", 0.3546, 0.1657, 0.6208], ["O", 0.4002, 0.3539, 0.8332]]}, "structure_after_r2scan": {"lattice_angstrom": [[9.228, 5.328, 0.0], [-9.228, 5.328, 0.0], [0.0, 0.0, 46.773]], "sites_fractional": [["Si", 0.9899, 0.4893, 0.5874], ["Si", 0.1592, 0.8359, 0.588], ["Si", 0.9991, 0.0018, 0.5845], ["Si", 0.1694, 0.3382, 0.5866], ["Si", 0.332, 0.6643, 0.5859], ["Si", 0.3373, 0.1654, 0.5863], ["Si", 0.5016, 0.4976, 0.5856], ["Si", 0.6643, 0.8386, 0.5867], ["Si", 0.4969, 0.9964, 0.584], ["Si", 0.6678, 0.3273, 0.5866], ["Si", 0.8295, 0.6641, 0.5848], ["Si", 0.8375, 0.167, 0.5829], ["C", 0.161, 0.6651, 0.5758], ["C", 0.3293, 0.9967, 0.5727], ["C", 0.1701, 0.1698, 0.5736], ["C", 0.3356, 0.5, 0.5723], ["C", 0.4967, 0.8301, 0.5718], ["C", 0.5024, 0.3313, 0.573], ["C", 0.6646, 0.6693, 0.5733], ["C", 0.8324, 0.9983, 0.5717], ["C", 0.666, 0.1634, 0.5714], ["C", 0.83, 0.4973, 0.5725], ["C", 0.9964, 0.8325, 0.5721], ["C", 0.0038, 0.3345, 0.5713], ["Si", 0.1649, 0.6664, 0.5333], ["Si", 0.3319, 0.9989, 0.5323], ["Si", 0.1678, 0.168, 0.5326], ["Si", 0.3337, 0.4998, 0.5321], ["Si", 0.4995, 0.8322, 0.5319], ["Si", 0.5008, 0.3327, 0.5324], ["Si", 0.6659, 0.6676, 0.5324], ["Si", 0.8327, 0.999, 0.5317], ["Si", 0.6664, 0.1664, 0.5317], ["Si", 0.8326, 0.499, 0.5323], ["Si", 0.9996, 0.8329, 0.532], ["Si", 0.0014, 0.3342, 0.5317], ["C", 0.1667, 0.5, 0.5187], ["C", 0.3333, 0.8333, 0.5187], ["C", 0.1667, 1.0, 0.5187], ["C", 0.3333, 0.3333, 0.5187], ["C", 0.5, 0.6667, 0.5187], ["C", 0.5, 0.1667, 0.5187], ["C", 0.6667, 0.5, 0.5187], ["C", 0.8333, 0.8333, 0.5187], ["C", 0.6667, 1.0, 0.5187], ["C", 0.8333, 0.3333, 0.5187], ["C", 0.0, 0.6667, 0.5187], ["C", 0.0, 0.1667, 0.5187], ["Si", 0.1667, 0.5, 0.4782], ["Si", 0.3333, 0.8333, 0.4782], ["Si", 0.1667, 1.0, 0.4782], ["Si", 0.3333, 0.3333, 0.4782], ["Si", 0.5, 0.6667, 0.4782], ["Si", 0.5, 0.1667, 0.4782], ["Si", 0.6667, 0.5, 0.4782], ["Si", 0.8333, 0.8333, 0.4782], ["Si", 0.6667, 1.0, 0.4782], ["Si", 0.8333, 0.3333, 0.4782], ["Si", 0.0, 0.6667, 0.4782], ["Si", 0.0, 0.1667, 0.4782], ["C", 0.1667, 0.6667, 0.4647], ["C", 0.3333, 0.0, 0.4647], ["C", 0.1667, 0.1667, 0.4647], ["C", 0.3333, 0.5, 0.4647], ["C", 0.5, 0.8333, 0.4647], ["C", 0.5, 0.3333, 0.4647], ["C", 0.6667, 0.6667, 0.4647], ["C", 0.8333, 0.0, 0.4647], ["C", 0.6667, 0.1667, 0.4647], ["C", 0.8333, 0.5, 0.4647], ["C", 0.0, 0.8333, 0.4647], ["C", 0.0, 0.3333, 0.4647], ["Si", 0.1667, 0.6667, 0.4244], ["Si", 0.3333, 0.0, 0.4244], ["Si", 0.1667, 0.1667, 0.4244], ["Si", 0.3333, 0.5, 0.4244], ["Si", 0.5, 0.8333, 0.4244], ["Si", 0.5, 0.3333, 0.4244], ["Si", 0.6667, 0.6667, 0.4244], ["Si", 0.8333, 0.0, 0.4244], ["Si", 0.6667, 0.1667, 0.4244], ["Si", 0.8333, 0.5, 0.4244], ["Si", 0.0, 0.8333, 0.4244], ["Si", 0.0, 0.3333, 0.4244], ["C", 1.0, 0.5, 0.4111], ["C", 0.1667, 0.8333, 0.4111], ["C", 0.0, 0.0, 0.4111], ["C", 0.1667, 0.3333, 0.4111], ["C", 0.3333, 0.6667, 0.4111], ["C", 0.3333, 0.1667, 0.4111], ["C", 0.5, 0.5, 0.4111], ["C", 0.6667, 0.8333, 0.4111], ["C", 0.5, 1.0, 0.4111], ["C", 0.6667, 0.3333, 0.4111], ["C", 0.8333, 0.6667, 0.4111], ["C", 0.8333, 0.1667, 0.4111], ["Si", 1.0, 0.5, 0.3706], ["Si", 0.1667, 0.8333, 0.3706], ["Si", 0.0, 0.0, 0.3706], ["Si", 0.1667, 0.3333, 0.3706], ["Si", 0.3333, 0.6667, 0.3706], ["Si", 0.3333, 0.1667, 0.3706], ["Si", 0.5, 0.5, 0.3706], ["Si", 0.6667, 0.8333, 0.3706], ["Si", 0.5, 1.0, 0.3706], ["Si", 0.6667, 0.3333, 0.3706], ["Si", 0.8333, 0.6667, 0.3706], ["Si", 0.8333, 0.1667, 0.3706], ["C", 0.1667, 0.6667, 0.3571], ["C", 0.3333, 0.0, 0.3571], ["C", 0.1667, 0.1667, 0.3571], ["C", 0.3333, 0.5, 0.3571], ["C", 0.5, 0.8333, 0.3571], ["C", 0.5, 0.3333, 0.3571], ["C", 0.6667, 0.6667, 0.3571], ["C", 0.8333, 0.0, 0.3571], ["C", 0.6667, 0.1667, 0.3571], ["C", 0.8333, 0.5, 0.3571], ["C", 0.0, 0.8333, 0.3571], ["C", 0.0, 0.3333, 0.3571], ["H", 0.1667, 0.6667, 0.3342], ["H", 0.3333, 0.0, 0.3342], ["H", 0.1667, 0.1667, 0.3342], ["H", 0.3333, 0.5, 0.3342], ["H", 0.5, 0.8333, 0.3342], ["H", 0.5, 0.3333, 0.3342], ["H", 0.6667, 0.6667, 0.3342], ["H", 0.8333, 0.0, 0.3342], ["H", 0.6667, 0.1667, 0.3342], ["H", 0.8333, 0.5, 0.3342], ["H", 0.0, 0.8333, 0.3342], ["H", 0.0, 0.3333, 0.3342], ["Si", 0.9975, 0.505, 0.9994], ["Si", 0.1696, 0.8287, 0.9982], ["Si", 0.005, 0.0026, 0.0016], ["Si", 0.1652, 0.3409, 0.0012], ["Si", 0.3383, 0.665, 0.0006], ["Si", 0.3285, 0.1755, 0.001], ["Si", 0.5047, 0.4985, 0.0026], ["Si", 0.6631, 0.8289, 0.0005], ["Si", 0.5003, 0.0121, 0.9977], ["Si", 0.6717, 0.3349, 0.0009], ["Si", 0.8335, 0.6738, 0.0002], ["Si", 0.8393, 0.1612, 0.9976], ["C", 0.1695, 0.6651, 0.0132], ["C", 0.3303, 0.0032, 0.0113], ["C", 0.164, 0.1724, 0.0149], ["C", 0.337, 0.5, 0.0147], ["C", 0.5, 0.8402, 0.0115], ["C", 0.5027, 0.331, 0.0146], ["C", 0.6667, 0.6673, 0.0149], ["C", 0.8329, 0.996, 0.0132], ["C", 0.6725, 0.1666, 0.0122], ["C", 0.8332, 0.5054, 0.0131], ["C", 0.0056, 0.8345, 0.0129], ["C", 0.9952, 0.3348, 0.0126], ["Si", 0.167, 0.6661, 0.0536], ["Si", 0.3324, 0.0002, 0.053], ["Si", 0.1662, 0.1679, 0.0545], ["Si", 0.3337, 0.4996, 0.0544], ["Si", 0.5, 0.8353, 0.0531], ["Si", 0.5004, 0.3325, 0.0544], ["Si", 0.6669, 0.6667, 0.0545], ["Si", 0.8329, 0.9994, 0.0537], ["Si", 0.6681, 0.1659, 0.0532], ["Si", 0.8332, 0.5011, 0.0537], ["Si", 0.0014, 0.8332, 0.0536], ["Si", 0.9982, 0.3332, 0.0534], ["C", 0.1667, 0.5, 0.0672], ["C", 0.3333, 0.8333, 0.0672], ["C", 0.1667, 1.0, 0.0672], ["C", 0.3333, 0.3333, 0.0672], ["C", 0.5, 0.6667, 0.0672], ["C", 0.5, 0.1667, 0.0672], ["C", 0.6667, 0.5, 0.0672], ["C", 0.8333, 0.8333, 0.0672], ["C", 0.6667, 1.0, 0.0672], ["C", 0.8333, 0.3333, 0.0672], ["C", 0.0, 0.6667, 0.0672], ["C", 0.0, 0.1667, 0.0672], ["Si", 0.1667, 0.5, 0.1077], ["Si", 0.3333, 0.8333, 0.1077], ["Si", 0.1667, 1.0, 0.1077], ["Si", 0.3333, 0.3333, 0.1077], ["Si", 0.5, 0.6667, 0.1077], ["Si", 0.5, 0.1667, 0.1077], ["Si", 0.6667, 0.5, 0.1077], ["Si", 0.8333, 0.8333, 0.1077], ["Si", 0.6667, 1.0, 0.1077], ["Si", 0.8333, 0.3333, 0.1077], ["Si", 0.0, 0.6667, 0.1077], ["Si", 0.0, 0.1667, 0.1077], ["C", 0.1667, 0.6667, 0.1211], ["C", 0.3333, 0.0, 0.1211], ["C", 0.1667, 0.1667, 0.1211], ["C", 0.3333, 0.5, 0.1211], ["C", 0.5, 0.8333, 0.1211], ["C", 0.5, 0.3333, 0.1211], ["C", 0.6667, 0.6667, 0.1211], ["C", 0.8333, 0.0, 0.1211], ["C", 0.6667, 0.1667, 0.1211], ["C", 0.8333, 0.5, 0.1211], ["C", 0.0, 0.8333, 0.1211], ["C", 0.0, 0.3333, 0.1211], ["Si", 0.1667, 0.6667, 0.1615], ["Si", 0.3333, 0.0, 0.1615], ["Si", 0.1667, 0.1667, 0.1615], ["Si", 0.3333, 0.5, 0.1615], ["Si", 0.5, 0.8333, 0.1615], ["Si", 0.5, 0.3333, 0.1615], ["Si", 0.6667, 0.6667, 0.1615], ["Si", 0.8333, 0.0, 0.1615], ["Si", 0.6667, 0.1667, 0.1615], ["Si", 0.8333, 0.5, 0.1615], ["Si", 0.0, 0.8333, 0.1615], ["Si", 0.0, 0.3333, 0.1615], ["C", 1.0, 0.5, 0.1748], ["C", 0.1667, 0.8333, 0.1748], ["C", 0.0, 0.0, 0.1748], ["C", 0.1667, 0.3333, 0.1748], ["C", 0.3333, 0.6667, 0.1748], ["C", 0.3333, 0.1667, 0.1748], ["C", 0.5, 0.5, 0.1748], ["C", 0.6667, 0.8333, 0.1748], ["C", 0.5, 1.0, 0.1748], ["C", 0.6667, 0.3333, 0.1748], ["C", 0.8333, 0.6667, 0.1748], ["C", 0.8333, 0.1667, 0.1748], ["Si", 1.0, 0.5, 0.2153], ["Si", 0.1667, 0.8333, 0.2153], ["Si", 0.0, 0.0, 0.2153], ["Si", 0.1667, 0.3333, 0.2153], ["Si", 0.3333, 0.6667, 0.2153], ["Si", 0.3333, 0.1667, 0.2153], ["Si", 0.5, 0.5, 0.2153], ["Si", 0.6667, 0.8333, 0.2153], ["Si", 0.5, 1.0, 0.2153], ["Si", 0.6667, 0.3333, 0.2153], ["Si", 0.8333, 0.6667, 0.2153], ["Si", 0.8333, 0.1667, 0.2153], ["C", 0.1667, 0.6667, 0.2288], ["C", 0.3333, 0.0, 0.2288], ["C", 0.1667, 0.1667, 0.2288], ["C", 0.3333, 0.5, 0.2288], ["C", 0.5, 0.8333, 0.2288], ["C", 0.5, 0.3333, 0.2288], ["C", 0.6667, 0.6667, 0.2288], ["C", 0.8333, 0.0, 0.2288], ["C", 0.6667, 0.1667, 0.2288], ["C", 0.8333, 0.5, 0.2288], ["C", 0.0, 0.8333, 0.2288], ["C", 0.0, 0.3333, 0.2288], ["H", 0.1667, 0.6667, 0.2517], ["H", 0.3333, 0.0, 0.2517], ["H", 0.1667, 0.1667, 0.2517], ["H", 0.3333, 0.5, 0.2517], ["H", 0.5, 0.8333, 0.2517], ["H", 0.5, 0.3333, 0.2517], ["H", 0.6667, 0.6667, 0.2517], ["H", 0.8333, 0.0, 0.2517], ["H", 0.6667, 0.1667, 0.2517], ["H", 0.8333, 0.5, 0.2517], ["H", 0.0, 0.8333, 0.2517], ["H", 0.0, 0.3333, 0.2517], ["O", 0.0374, 0.0749, 0.8117], ["O", 0.9877, 0.2799, 0.7193], ["Si", 0.1091, 0.1234, 0.8879], ["Si", 0.4014, 0.5266, 0.7562], ["O", 0.3401, 0.4353, 0.9283], ["O", 0.9353, 0.6091, 0.6639], ["O", 0.5226, 0.2303, 0.8718], ["O", 0.7506, 0.4426, 0.8985], ["O", 0.8198, 0.6563, 0.6193], ["Si", 0.1791, 0.7918, 0.8291], ["O", 0.0424, 0.9376, 0.7653], ["O", 0.0495, 0.2106, 0.7622], ["O", 0.0953, 0.8736, 0.8166], ["O", 0.5427, 0.247, 0.7566], ["O", 0.1171, 0.6486, 0.809], ["Si", 0.4373, 0.3182, 0.8671], ["O", 0.9907, 0.5297, 0.9646], ["O", 0.3821, 0.5142, 0.6635], ["Si", 0.7685, 0.2584, 0.8317], ["O", 0.4204, 0.5916, 0.8247], ["Si", 0.0946, 0.6578, 0.9421], ["O", 0.5086, 0.486, 0.6202], ["Si", 0.498, 0.9685, 0.8099], ["O", 0.8331, 0.7014, 0.9655], ["O", 0.6495, 0.177, 0.9166], ["O", 0.1834, 0.0617, 0.6626], ["Si", 0.2602, 0.5129, 0.6422], ["O", 0.1759, 0.5765, 0.9266], ["O", 0.7843, 0.41, 0.8235], ["O", 0.9519, 0.443, 0.6209], ["O", 0.672, 0.6758, 0.8], ["O", 0.6109, 0.1257, 0.8216], ["O", 0.0493, 0.8115, 0.7171], ["Si", 0.5042, 0.4729, 0.6545], ["O", 0.5325, 0.5592, 0.7357], ["Si", 0.9697, 0.1222, 0.7323], ["O", 0.2672, 0.7857, 0.6992], ["Si", 0.1219, 0.0075, 0.7954], ["Si", 0.0215, 0.783, 0.8858], ["O", 0.4571, 0.6864, 0.7716], ["Si", 0.4116, 0.355, 0.9468], ["O", 0.4938, 0.9848, 0.6186], ["Si", 0.8072, 0.2778, 0.6366], ["O", 0.1851, 0.3669, 0.6219], ["O", 0.8934, 0.6036, 0.7761], ["O", 0.6751, 0.6365, 0.9206], ["Ca", 0.7364, 0.1733, 0.7056], ["O", 0.0025, 0.0087, 0.6192], ["Ca", 0.5946, 0.8108, 0.7287], ["O", 0.8366, 0.9111, 0.9278], ["O", 0.8616, 0.1402, 0.9623], ["O", 0.35, 0.6458, 0.9661], ["Ca", 0.6532, 0.4775, 0.7657], ["O", 0.2902, 0.0297, 0.7374], ["O", 0.6514, 0.8, 0.9659], ["Si", 0.3424, 0.4212, 0.8165], ["Ca", 0.8414, 0.639, 0.8218], ["Si", 0.0641, 0.9393, 0.6418], ["O", 0.0316, 0.7114, 0.9159], ["Si", 0.0271, 0.1995, 0.8294], ["O", 0.1491, 0.5284, 0.6631], ["Si", 0.9989, 0.5095, 0.6742], ["O", 0.7753, 0.245, 0.8668], ["O", 0.3335, 0.6518, 0.6208], ["O", 0.6946, 0.1078, 0.6566], ["O", 0.3808, 0.4155, 0.7825], ["O", 0.5167, 0.4884, 0.9679], ["Si", 0.5756, 0.2035, 0.944], ["Si", 0.2557, 0.5065, 0.9453], ["Si", 0.4029, 0.1002, 0.7648], ["O", 0.6797, 0.3055, 0.6217], ["O", 0.2936, 0.1087, 0.7896], ["Si", 0.5433, 0.711, 0.803], ["O", 0.5525, 0.4873, 0.876], ["O", 0.6812, 0.3306, 0.966], ["O", 0.1595, 0.7055, 0.7533], ["O", 0.4998, 0.0538, 0.9631], ["O", 0.6674, 0.583, 0.6668], ["Si", 0.7053, 0.5646, 0.8931], ["O", 0.4435, 0.9813, 0.7782], ["O", 0.452, 0.3112, 0.6667], ["O", 0.4878, 0.8485, 0.6659], ["O", 0.8906, 0.2169, 0.8212], ["O", 0.0777, 0.9552, 0.8878], ["O", 0.5307, 0.9745, 0.7147], ["O", 0.8474, 0.6947, 0.8757], ["O", 0.802, 0.0113, 0.7298], ["Si", 0.4205, 0.9191, 0.6884], ["O", 0.0226, 0.5488, 0.7086], ["Si", 0.0399, 0.5992, 0.7771], ["O", 0.0117, 0.4374, 0.7692], ["Si", 0.8304, 0.6664, 0.6533], ["O", 0.0548, 0.1592, 0.9181], ["O", 0.0211, 0.0191, 0.9671], ["Si", 0.5927, 0.9524, 0.6404], ["O", 0.2466, 0.4755, 0.7412], ["O", 0.9239, 0.8362, 0.6615], ["O", 0.8661, 0.3444, 0.6696], ["O", 0.1583, 0.3698, 0.9667], ["O", 0.4887, 0.2809, 0.929], ["Si", 0.3557, 0.1457, 0.6553], ["Si", 0.7474, 0.7587, 0.945], ["O", 0.0732, 0.0708, 0.7175], ["Si", 0.1174, 0.9644, 0.7338], ["O", 0.2827, 0.2332, 0.8839], ["Si", 0.0788, 0.3659, 0.7488], ["O", 0.3519, 0.8877, 0.8302], ["O", 0.0243, 0.1533, 0.8627], ["O", 0.4117, 0.0493, 0.6719], ["O", 0.6585, 0.8661, 0.6219], ["O", 0.8487, 0.1746, 0.6173], ["O", 0.1369, 0.858, 0.623], ["O", 0.108, 0.7484, 0.8612], ["O", 0.5784, 0.8727, 0.8112], ["O", 0.1752, 0.8022, 0.9631], ["Si", 0.9415, 0.0663, 0.9434], ["O", 0.3153, 0.2158, 0.9675], ["Si", 0.675, 0.2734, 0.8878], ["Si", 0.1272, 0.7142, 0.7197], ["O", 0.1725, 0.3525, 0.8226], ["O", 0.3569, 0.1599, 0.6208], ["O", 0.4039, 0.3321, 0.8339]]}, "definitions": "The barrier for holes is the channel's valence edge less the insulator's, and that for electrons is the insulator's conduction edge less the channel's. By our own rule, the glass's valence edge passes over one filled level for every 20 anions, which in oxides usually puts it 0.2 to 0.7 eV under the highest, and with nitrogen can put it further. Its conduction edge passes over up to as many empty levels that are spread over fewer than ten atoms.", "run_times": ["r²SCAN and HSE06 on the channel's crystal (8 atoms): 8 s on 16 vCPUs (Intel Xeon).", "melt, quench and vibrations of the glass with PET-MAD, 6 runs (116 atoms): 1,632 to 4,626 s each on 4 vCPUs (AMD EPYC, Intel Xeon).", "r²SCAN relaxation of the glass in the DFT code, 6 runs (116 atoms): 121 to 606 s each on 16 vCPUs (AMD EPYC, Intel Xeon).", "levels of the glass in the DFT code, once with HSE06 and twice with dielectric-dependent PBE0, 6 runs (116 atoms): 192 to 542 s each on 16 vCPUs (AMD EPYC, Intel Xeon).", "melt and quench of the insulator on the channel with PET-MAD, 10 runs (290 atoms): 1,148 to 2,183 s each on 16 vCPUs (AMD EPYC, Intel Xeon).", "r²SCAN relaxation of the stack in the DFT code, 10 runs (386 atoms): 177 to 336 s each on 16 vCPUs (AMD EPYC, Intel Xeon)."]}